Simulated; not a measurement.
{"formula": "Sr3Mg2Zn4", "space_group": "C2/m", "property": "Bader charges", "method": {"name": "r²SCAN, with Bader's analysis of the density", "program": "our DFT code", "known_error": "In our tests on over 100 crystals, our DFT code's and VASP's mean charges of an element differed by 0.01 e in the median, and by about 0.3 e at most, in perchlorates, where our DFT code's match a calculation with all the electrons."}, "notes": ["Sites are numbered by element in the order of the structure's list, and are given only where an element's atoms differ by 0.05 e or more.", "A Bader charge is not an oxidation state: in a salt it's usually smaller, and in an alloy it also counts how the atoms share the space.", "Our own script averages the atoms' charges, and gives any maximum of the density on a bond between two like atoms of a non-metal or metalloid to those atoms.", "Electrons between the atoms, as in an electride, count as an atom's unless the density has a maximum there."], "values": {"mean_charges_e": {"Sr": 1.29, "Mg": 0.97, "Zn": -1.45}, "charges_of_unlike_sites_e": {"Sr1": 1.35, "Sr2": 1.26, "Zn1": -1.7, "Zn2": -1.2}, "mean_basin_volumes_Å3": {"Sr": 22.3, "Mg": 14.8, "Zn": 37.2}}, "structure": {"cell": {"a": 12.3, "b": 4.685, "c": 9.137, "beta": 111.31}, "sites": [["Sr", "2a", 0, 0, 0], ["Sr", "4i", 0.373, 0, 0.2983], ["Mg", "4i", 0.3214, 0, 0.6495], ["Zn", "4i", 0.0794, 0, 0.431], ["Zn", "4i", 0.2653, 0, 0.935]], "relaxed_in": "r²SCAN", "starting_structure": "a calculated one from the Alexandria database"}, "ground_state": {"method": "r²SCAN", "program": "our DFT code", "energy_above_hull_meV_per_atom": 43, "magnetic_order": "none"}, "run_times": {"this_property": ["Our DFT code, r²SCAN single point with Bader charges (9 atoms, 450 k-points): 16 s on 16 vCPUs (AMD EPYC)."]}}